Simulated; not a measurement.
{"formula": "HgZnSe2", "space_group": "Pna2_1", "property": "surface energy and band edges", "of": {"face": "(1 1 0)", "terminations": ["ZnSe, with ZnSe at 0.49 Å beneath it as cut", "Se, with Zn at 0.14 Å beneath it as cut"]}, "method": {"name": "r²SCAN+rVV10 on a slab, with HSE06 for the band edges that are marked so", "program": "dft", "known_error": "In our tests on ten faces, ionisation energies were on average 0.4 eV off in HSE06 and 0.8 in r²SCAN, and up to 1.1 and 1.7 too low (MgO), and seven faces' affinities 0.3 and 0.4 eV off on average, and up to 0.9 and 1.2; the surface energy is untested."}, "notes": ["The cut breaks 5.3 Zn–Se (2.44 Å) and 2.7 Hg–Se (2.66 Å) bonds per nm², for the two new faces together.", "The slab's two sides differ, so its energy and stress are their means, and any pair of numbers is in the order of the terminations.", "The slab is bare and stoichiometric. A learned potential (PET-OMat) chose its cut and starting positions, from which r²SCAN+rVV10 relaxed it, with its middle held. A reconstruction may have been missed.", "The values leave out spin–orbit coupling.", "The remaining notes are on the crystal's structure and ground state.", "Without spin–orbit coupling, a narrow gap in r²SCAN+rVV10 of a compound of Sb, Te, Hg or Tl can be too wide as well as too narrow."], "values": {"mean_surface_energy_J_per_m2": 0.41, "ionisation_energy_eV": [5.71, 5.66], "electron_affinity_eV": [5.19, 5.15], "ionisation_energy_hse06_eV": [6.0, 5.96], "electron_affinity_hse06_eV": [4.93, 4.89], "mean_tensile_surface_stress_averaged_over_directions_N_per_m": 0.3, "outer_atoms_move_out_from_slab_middle_A": [{"Zn": -0.62, "Se": 0.16}, {"Se": 0.13}]}, "structure": {"cell": {"a": 7.162, "b": 8.323, "c": 6.83}, "sites": [["Hg", "4a", 0.0875, 0.1241, 0], ["Zn", "4a", 0.0788, 0.6255, 0.0027], ["Se", "4a", 0.0678, 0.6113, 0.6452], ["Se", "4a", 0.0963, 0.1387, 0.6113]], "relaxed_in": "r²SCAN+rVV10", "starting_structure": "a calculated one from the Alexandria database", "slab": {"atoms": 48, "thickness_A": 16.3, "surface_cell": {"a": 6.83, "b": 10.98, "gamma": 90.0}}}, "ground_state": {"method": "r²SCAN+rVV10", "program": "dft", "energy_above_hull_meV_per_atom": 20, "magnetic_order": "none"}, "notes_on_the_results": {"notes": ["Another cut of this face gives 0.36 J/m², as the mean of its two sides."]}, "run_times": {"this_property": ["The learned potential PET-OMat, first guess at the structure, which DFT may not use (16 atoms): 7 s on 4 vCPUs (AMD EPYC).", "The learned potential PET-OMat, screening and relaxations of candidate slabs, 3 runs (at most 128 atoms): from 48 s (1 face) to 7.0 min (13 faces) on 16 vCPUs (AMD EPYC), summing to 8.8 min.", "r²SCAN+rVV10 relaxation in a fixed cell, 8 runs (cell with vacuum): from 59 s (32 atoms, 16 k-points, 4 steps) to 2.2 min (48 atoms, 12 k-points, 7 steps) on 16 vCPUs (AMD EPYC), summing to 10 min.", "r²SCAN+rVV10 single point, 17 runs: from 10 s (16 atoms, 100 k-points) to 69 s (48 atoms, 15 k-points, cell with vacuum) on 16 vCPUs (AMD EPYC), summing to 10 min.", "r²SCAN+rVV10 single point with band energies, 4 runs (48 atoms, cell with vacuum): from 1.8 min (15 k-points, bands at 17 k-points) to 2.2 min (20 k-points, bands at 20 k-points) on 16 vCPUs (AMD EPYC), summing to 7.6 min.", "r²SCAN+rVV10 single point with band energies (16 atoms, 54 k-points, bands at 1 k-point): 23 s on 4 vCPUs (AMD EPYC).", "HSE06 single point (16 atoms, 54 k-points): 32 s on 32 vCPUs (AMD EPYC).", "HSE06 single point, 4 runs (32 atoms, cell with vacuum): from 1.8 min to 2.2 min (both of those: 6 k-points) on 16 vCPUs (AMD EPYC), summing to 8.2 min.", "Together these used 12 vCPU-hours.", "These runs were for 4 cuts of its faces together."]}}